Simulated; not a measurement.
{"formula": "Rb3K3CrBr8", "space_group": "C2/m", "property": "refractive index and optical absorption", "method": {"name": "r²SCAN+U+rVV10 by independent particles, moved to HSE06's gap, without excitons, local fields, phonons or spin–orbit coupling", "program": "dft", "known_error": "We have no test on magnets, and in our tests on 54 other crystals with direct gaps over 1.2 eV, it missed the refractive index measured below the gap by 3% on average."}, "notes": ["The onsets share the error of HSE06's gap. In our tests on 44 magnetic insulators of 3d metals, HSE06 missed the measured gap, mostly an edge of absorption, by 0.7 eV on average, and was usually too wide.", "Coordinates of k are in the reciprocal axes of the conventional cell.", "The remaining notes are on the crystal's structure and ground state.", "In our tests on five chlorides and bromides, the gap in r²SCAN with a U was up to 1.5 eV too narrow.", "r²SCAN+U+rVV10 can choose the wrong magnetic order, or give one to a crystal that really has none.", "With a U, an order of the d orbitals can distort a crystal far more than it really does."], "caution": "Some of these results are doubtful; see the notes after them.", "structure": {"cell": {"a": 15.997, "b": 9.189, "c": 9.427, "beta": 124.42}, "sites": [["Rb", "2a", 0, 0, 0], ["Rb", "4e", 0.25, 0.25, 0], ["K", "2d", 0, 0.5, 0.5], ["K", "4f", 0.25, 0.25, 0.5], ["Cr", "2c", 0, 0, 0.5], ["Br", "4i", 0.2329, 0, 0.7242], ["Br", "4i", 0.2549, 0, 0.264], ["Br", "8j", 0.0033, 0.2011, 0.3086]], "relaxed_in": "r²SCAN+U+rVV10 (U = 1 eV on Cr)", "starting_structure": "a calculated one from the Alexandria database"}, "values": {"refractive_index_at_long_wavelengths": 1.59, "electronic_permittivity": 2.52, "refractive_index_at_589_nm": 1.61, "refractive_index_at_589_nm_by_polarisation": {"perpendicular to the bc plane": 1.59, "along b": 1.61, "along c": 1.62}, "birefringence_at_long_wavelengths": 0.021, "birefringence_at_589_nm": 0.023, "abbe_number": 39, "onset_of_direct_absorption_at_1_per_μm_eV": 3.1, "onset_above_band_gap_eV": 0.06, "onset_of_direct_absorption_at_10_per_μm_eV": 5.31, "direct_absorption_at_589_nm_per_μm": 0, "efficiency_of_an_ideal_solar_cell_0.5_μm_thick_by_direct_absorption_percent": 0.6}, "ground_state": {"method": "r²SCAN+U+rVV10", "program": "dft", "energy_above_hull_meV_per_atom": 40, "magnetic_order": "ferromagnetic", "kind_of_order_is_decided_in_this_method": false}, "notes_on_the_results": {"notes": ["Every transition is moved up by 1.55 eV, which makes the least direct gap 3.07 eV, as in HSE06. The band gap in HSE06 is 3.04 eV, and without phonons nothing is absorbed between the two.", "The transition across r²SCAN+U+rVV10's least direct gap, at a point near k = (0.01, 0.47, −0.49), is weak: its Kane energy 2|p|²/m is 0.03 eV, as a mean over polarisations. No transition at that point up to 3.0 eV higher has a mean Kane energy of 1 eV.", "Some polarisation reaches 1 per μm at 3.07 eV, and each has done so by 4.85 eV. But they don't all reach it at once until 5.26 eV.", "Up to 10 eV, the mean ε₂, smoothed by 0.1 eV, has peaks of 0.39 at 5.4 eV, 1.5 at 6.5 eV and 3.4 at 9.6 eV.", "Sunlight (AM1.5G) offers 1.6 mA/cm² above the band gap of 3.04 eV, of which a film 500 nm thick on a mirror, with no reflection at its front, absorbs 0.2. With only the radiative loss of a perfect absorber with that gap, a film's efficiency would be 0.6%. That is as uncertain as the absorption near the edge.", "The shift exceeds the gap that it corrects, so the strength of the absorption near the edge is uncertain. Where that absorption is strong, the index is uncertain too, even at long wavelengths. In a magnet one shift for all transitions is crude, and those within an ion's own shell, which colour many such crystals, are missing.", "The remaining notes are on the crystal's structure and ground state.", "The crystal's relaxation began in space group R-3m with 15 atoms in the primitive cell, and didn't keep that symmetry.", "The magnetic order is undecided, since the lowest states are too close to rank with confidence. The spins lie 9.2 Å or more apart and hardly couple, so they would be paramagnetic at all but the lowest temperatures."]}, "run_times": {"this_property": ["HSE06 single point with band energies (15 atoms, 16 k-points, bands at 5 k-points, spin-polarised): 60 s on 16 vCPUs (Intel Xeon).", "r²SCAN+U+rVV10 single point with independent-particle optics (15 atoms, 4×4×4 k-mesh, 165 bands, k·p interpolation between the k-points, spin-polarised): 80 s on 16 vCPUs (Intel Xeon).", "r²SCAN+U+rVV10 single point with independent-particle optics (15 atoms, 4×4×4 k-mesh, 1 k-point for the optics, 37 empty bands, spin-polarised): 92 s on 16 vCPUs (Intel Xeon).", "Together these used 62 vCPU-minutes."]}}